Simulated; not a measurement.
{"formula": "NbW2Mo3", "space_group": "Cmmm", "property": "orbital make-up of the electronic states", "method": {"name": "r²SCAN, with Löwdin's projections of the states", "program": "our DFT code", "known_error": "In our tests on 61 crystals, our DFT code and VASP agreed within 0.05 eV on a centre and 1 point on a share nine times in ten, but another choice of orbitals often changes a share by 10 to 60% of itself, and typically moves a centre by 0.1 eV, or by 0.3 for an early metal's d and 0.7 for a metal's p."}, "notes": ["Our DFT code projects the states on free atoms' orbitals, made orthogonal by Löwdin's method, and our own script averages over energy, so counts and shares are approximate.", "A shell's centre is the mean energy of the middle 80% of its filled states, over all its element's atoms, and its marks are the means around their 10% and 90% points. Its count includes its share of the bonds, so a formally empty shell has one too.", "Energies are from the Fermi level, and states are counted down to −17 eV. A shell may have gaps between its marks, so its centre is a mean and needn't be a level. Weight in a distant band can pull a mark far out, and the centre too.", "Densities of states are of both spins, and are converged to about 5%, except beside narrow peaks and in dips. Those at the Fermi level are averaged over about 0.1 eV, so beside a steep edge they take in its tail.", "The rest of the states lies in shells that aren't named, such as most elements' outer s, or in no orbital, as between the atoms. Most metals' empty p shells aren't projected on, so their neighbours' counts and shares take in part of that weight.", "These states are calculated without spin–orbit coupling, which would split W 5d."], "values": {"filled_shells": {"Nb 4d": {"electrons_per_atom": 4.2, "centre_eV": -2.65, "lower_mark_eV": -4.8, "upper_mark_eV": -0.9}, "W 5d": {"electrons_per_atom": 4.9, "centre_eV": -2.82, "lower_mark_eV": -4.7, "upper_mark_eV": -1.1}, "Mo 4d": {"electrons_per_atom": 5.2, "centre_eV": -2.77, "lower_mark_eV": -4.7, "upper_mark_eV": -1.0}}, "states_at_the_fermi_level_per_eV_per_atom": 0.43, "mean_states_per_eV_per_atom_in_ranges_from_the_fermi_level": {"−1.5 to 0 eV": 0.76, "−0.3 to 0 eV": 0.41, "0 to 0.3 eV": 0.46, "0 to 1.5 eV": 0.72}, "shares_at_the_fermi_level_percent": {"Mo 4d": 44, "W 5d": 24, "Nb 4d": 15, "the rest": 17}, "states_at_the_fermi_level_per_eV_per_atom_of_its_element": {"Nb 4d": 0.39, "W 5d": 0.31, "Mo 4d": 0.38}}, "structure": {"cell": {"a": 4.509, "b": 9.538, "c": 4.481}, "sites": [["Nb", "2a", 0, 0, 0], ["W", "4i", 0, 0.3315, 0], ["Mo", "2c", 0.5, 0, 0.5], ["Mo", "4j", 0, 0.168, 0.5]], "relaxed_in": "r²SCAN", "starting_structure": "a calculated one from the Alexandria database"}, "ground_state": {"method": "r²SCAN", "program": "our DFT code", "energy_above_hull_meV_per_atom": 23, "magnetic_order": "none"}, "notes_on_the_results": {"notes": ["Within 1.5 eV of the Fermi level the density of states, per eV and atom and averaged over about 0.1 eV, is highest (1.63) at the lower end of that range. Within 1.5 eV of the Fermi level it is lowest (0.41) at −0.15 eV."]}, "run_times": {"this_property": ["Our DFT code, r²SCAN single point with density of states (6 atoms, 648 k-points, 3,840-point k-mesh for the density of states): 18 s on 16 vCPUs (AMD EPYC)."]}}